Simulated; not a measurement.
{"formula": "PbCdSnBr6", "space_group": "P4_2nm", "property": "orbital make-up of the electronic states", "method": {"name": "r²SCAN+rVV10, with Löwdin's projections of the states", "program": "our DFT code", "known_error": "In our tests on 61 crystals, our DFT code and VASP agreed within 0.05 eV on a centre and 1 point on a share nine times in ten, but another choice of orbitals often changes a share by 10 to 60% of itself, and typically moves a centre by 0.1 eV, or by 0.3 for an early metal's d and 0.7 for a metal's p."}, "notes": ["Our DFT code projects the states on free atoms' orbitals, made orthogonal by Löwdin's method, and our own script averages over energy, so counts and shares are approximate.", "A shell's centre is the mean energy of the middle 80% of its filled states, over all its element's atoms, and its marks are the means around their 10% and 90% points. Its count includes its share of the bonds, so a formally empty shell has one too.", "In our tests against measurement (in arXiv:1505.05245 and arXiv:2007.11150), r²SCAN put the d states of Zn and Cd 1.6 to 3.2 eV too high.", "Energies are from the valence-band top, and states are counted down to −17 eV. A shell may have gaps between its marks, so its centre is a mean and needn't be a level. Weight in a distant band can pull a mark far out, and the centre too.", "The shares of the highest filled and the lowest empty state are means over any states that are degenerate with them. Those within 0.3 eV can differ, since a flatter band nearby can outweigh that state.", "These states are calculated without spin–orbit coupling, which would split Br 4p, Pb 6p and Sn 5p.", "The remaining notes are on the crystal's structure and ground state.", "Without spin–orbit coupling, the gap in r²SCAN+rVV10 of a halide of Tl or Pb is typically about 10% too narrow.", "With spin–orbit coupling a gap in r²SCAN+rVV10 is usually too narrow, so it needn't be nearer the real one than the gap without."], "caution": "Some of these results are doubtful; see the notes after them.", "structure": {"cell": {"a": 6.869, "c": 13.038}, "sites": [["Pb", "2a", 0, 0, 0], ["Cd", "2a", 0, 0, 0.3335], ["Sn", "2a", 0, 0, 0.6677], ["Br", "4c", 0.1907, 0.1907, 0.4921], ["Br", "4c", 0.1956, 0.1956, 0.1786], ["Br", "4c", 0.2136, 0.2136, 0.8315]], "relaxed_in": "r²SCAN+rVV10", "starting_structure": "a calculated one from the Alexandria database"}, "values": {"filled_shells": {"Pb 6s": {"electrons_per_atom": 2.0, "centre_eV": -6.88, "lower_mark_eV": -8.5, "upper_mark_eV": -1.1}, "Pb 6p": {"electrons_per_atom": 1.4, "centre_eV": null, "lower_mark_eV": null, "upper_mark_eV": -2.0}, "Cd 4d": {"electrons_per_atom": 10.0, "centre_eV": -8.02, "lower_mark_eV": -8.2, "upper_mark_eV": -7.9}, "Sn 5s": {"electrons_per_atom": 2.0, "centre_eV": -4.86, "lower_mark_eV": -7.3, "upper_mark_eV": -0.2}, "Sn 5p": {"electrons_per_atom": 1.4, "centre_eV": null, "lower_mark_eV": null, "upper_mark_eV": -2.2}, "Br 4p": {"electrons_per_atom": 5.5, "centre_eV": -2.17, "lower_mark_eV": -4.1, "upper_mark_eV": -1.0}}, "shares_within_0.3_eV_of_the_valence_band_top_percent": {"Br 4p": 69, "Sn 5s": 25, "Pb 6s": 2, "Pb 6p": 1, "Cd 4d": 1, "the rest": 2}, "shares_within_0.3_eV_of_the_conduction_band_bottom_percent": {"Sn 5p": 22, "Pb 6p": 18, "Br 4p": 14, "the rest": 45}, "shares_of_the_highest_filled_state_percent": {"Br 4p": 70, "Sn 5s": 20, "Pb 6s": 7, "the rest": 2}, "shares_of_the_lowest_empty_state_percent": {"Sn 5p": 24, "Pb 6p": 20, "Br 4p": 12, "the rest": 44}}, "ground_state": {"method": "r²SCAN+rVV10", "program": "our DFT code", "energy_above_hull_meV_per_atom": 66, "magnetic_order": "none"}, "notes_on_the_results": {"notes": ["Part of Pb 6p lies far down, among the s bands, which pull its lower mark down to −14.5 eV, and can pull its centre too, which comes out at −4.41 eV, so neither is given as a value.", "Part of Sn 5p lies far down, among the s bands, which pull its lower mark down to −14.5 eV, and can pull its centre too, which comes out at −4.42 eV, so neither is given as a value.", "The rest of the states lies in shells that aren't named, such as most elements' outer s, or in no orbital, as between the atoms. At the conduction-band bottom it is so large that the named shells are a poor description. Most metals' empty p shells aren't projected on, so their neighbours' counts and shares take in part of that weight."]}, "run_times": {"this_property": ["Our DFT code, r²SCAN+rVV10 single point with density of states (18 atoms, 48 k-points, 320-point k-mesh for the density of states): 71 s on 16 vCPUs (Intel Xeon)."]}}